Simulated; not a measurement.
{"formula": "CaCo2F6", "space_group": "P-31m", "property": "electric field gradients and quadrupole couplings", "method": {"name": "r²SCAN+U (U = 2.3 eV on Co)", "program": "dft", "known_error": "In our tests on 74 crystals, none a known magnet or with a U, 83 quadrupole couplings lay typically 10% from the measured ones, but small ones can be far off, and in four salts with nearly degenerate d orbitals Fe's Mössbauer splittings were mostly 1.6 to 3 times too large."}, "notes": ["The gradients are for atoms at rest. Vzz is the tensor's principal value of largest size. A coupling is the size of eQVzz/h, for the isotope's tabulated quadrupole moment Q (Stone, IAEA, INDC(NDS)-0833, 2021).", "The gradients are those of the magnetic state, whose order, uneven filling of the orbitals or slight distortion can give a site a gradient or an asymmetry that the structure's symmetry forbids. Where it makes a site's atoms differ, the largest is given. An NQR line leaves out the hyperfine field of that order, which would split it.", "The remaining notes are on the crystal's structure and ground state.", "In our tests on five chlorides and bromides, the gap in r²SCAN with a U was up to 1.5 eV too narrow. We have tested no fluoride, whose gap may be several eV too narrow.", "r²SCAN+U can choose the wrong magnetic order, or give one to a crystal that really has none."], "caution": "The crystal's structure or ground state is in some doubt; see the notes after the results.", "structure": {"cell": {"a": 5.313, "c": 4.817}, "sites": [["Ca", "1a", 0, 0, 0], ["Co", "2d", "1/3", "2/3", 0.5], ["F", "6k", 0.3475, 0, 0.2757]], "relaxed_in": "r²SCAN+U (U = 2.3 eV on Co)", "starting_structure": "a calculated one from the Alexandria database"}, "values": {"sites": {"Ca": {"Vzz_1e21_V_per_m2": -0.41, "asymmetry": 0.0, "isotope": "43Ca", "quadrupole_coupling_size_MHz": 0.406, "highest_NQR_line_MHz": 0.087}, "Co": {"Vzz_1e21_V_per_m2": 9.69, "asymmetry": 0.0, "Vzz_axis": "along c", "isotope": "59Co", "quadrupole_coupling_size_MHz": 98.4, "highest_NQR_line_MHz": 21.1}, "F": {"Vzz_1e21_V_per_m2": -5.88, "asymmetry": 0.12}}}, "ground_state": {"method": "r²SCAN+U", "program": "dft", "energy_above_hull_meV_per_atom": 26, "magnetic_order": "ferromagnetic", "kind_of_order_is_decided_in_this_method": false}, "notes_on_the_results": {"notes": ["By Löwdin's projections, Co's d orbitals hold 7.19 electrons, and dxy + dx²−y² − (dxz + dyz)/2 − dz² is +0.31, with z along the axis of Vzz. These counts move charge from anions to cations, so they compare only between sites with like neighbours, and to about 0.03 electron. A positive imbalance makes Vzz more positive, but uneven p orbitals, which aren't counted, often outweigh it.", "The remaining notes are on the crystal's structure and ground state.", "The magnetic order is undecided, since the lowest states are too close to rank with confidence.", "The gap depends on the order: in r²SCAN+U and on the same k-points, another state, with opposed spins and no net moment, has a gap that is 0.05 eV wider.", "The electrons with a U may settle in several states, and this is the lowest that a search found in this cell."]}, "run_times": {"this_property": ["r²SCAN+U single point with electric field gradients (9 atoms, 392 k-points, spin-polarised): 20 s on 4 vCPUs (AMD EPYC).", "r²SCAN+U single point (9 atoms, 392 k-points, spin-polarised): 26 s on 4 vCPUs (AMD EPYC).", "Together these used 3.1 vCPU-minutes."]}}